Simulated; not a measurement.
{"formula": "BiAl2S4", "space_group": "P4/nnc", "property": "large polarons", "method": {"name": "r²SCAN, by Fröhlich's model and Feynman's solution of it, from the band masses, the Born charges and the vibrations at Γ", "program": "dft", "known_error": "In our tests on six simple semiconductors and halides, the electrons' coupling lay within 20% of the value that follows from measurements in five (listed by Devreese, arXiv:cond-mat/0004497) and was half of it in CuCl (whose measured phonon we took from memory), and holes, edges of d or f bands and compounds of Pb, Bi or Po weren't tested."}, "notes": ["Spin–orbit coupling is left out. Where an edge is made of the levels of Bi, other than s levels, it can change that carrier's mass severalfold, and the other values change with the mass.", "Masses are in electron masses, at the polar phonons' energy from each band edge, and α is the Fröhlich coupling. The model leaves out short-range forces, which can trap a carrier whatever its α.", "Here k is in the reciprocal vectors of the cell that is given.", "The remaining notes are on the crystal's structure and ground state.", "Without spin–orbit coupling, the gap in r²SCAN of a compound of Pb, Bi or Po can be far wider than the real one, as it is in PbTe and Bi₂Te₃.", "With spin–orbit coupling a gap in r²SCAN is usually too narrow, so it needn't be nearer the real one than the gap without."], "structure": {"origin_choice": 2, "cell": {"a": 7.621, "c": 11.944}, "sites": [["Bi", "4e", 0.25, 0.25, 0.1188], ["Al", "4c", 0.25, 0.75, 0.75], ["Al", "4d", 0.25, 0.75, 0], ["S", "16k", 0.0895, 0.5944, 0.6251]], "relaxed_in": "r²SCAN", "starting_structure": "a calculated one from the Materials Project"}, "values": {"electron_frohlich_coupling": 2.68, "electron_polaron_binding_meV": 85, "electron_polaron_mass_m_e": 3.5, "hole_frohlich_coupling": 2.39, "hole_polaron_binding_meV": 75, "hole_polaron_mass_m_e": 1.9, "mean_longitudinal_polar_phonon_meV": 31}, "ground_state": {"method": "r²SCAN", "program": "dft", "energy_above_hull_meV_per_atom": 0, "magnetic_order": "none"}, "notes_on_the_results": {"notes": ["ε∞ is 5.72 and ε₀ is 13.1, and 1/ε∞ − 1/ε₀, as a mean over directions, is 0.0955. The longitudinal polar modes that screen most lie between 15 and 60 meV. One mean stands for them only roughly.", "Electrons, at a point near k = (0.17, 0.17, 0.17): the conductivity mass is 2.0, and α uses ⟨√m⟩² = 1.6. Summed over the polar modes, α is 2.68, and with a mean phonon of 31 meV the length √(ħ/2mω) is 8.9 Å. The polaron is bound by 84.9 meV, and its mass is 3.5. By direction and band, the masses run from about 1.0 to 3.2 or more, so one mass stands for them only roughly.", "Holes, at Z: the conductivity mass is 1.1, and α uses ⟨√m⟩² = 1.2, over 2 bands. Summed over the polar modes, α is 2.39, and with a mean phonon of 30 meV the length √(ħ/2mω) is 10.1 Å. The polaron is bound by 74.9 meV, and its mass is 1.9. The bands' mixing, which is left out, would make the polaron heavier. By direction and band, the masses run from about 0.53 to 2.1 or more, so one mass stands for them only roughly. Another valley at A, 0.10 eV further from the gap, is left out.", "Each band within 0.12 eV of an edge is calculated out to 0.4 Å⁻¹ from it, and interpolated smoothly between the calculated directions. The conductivity mass is from the carriers' mean squared speed in those bands, by Boltzmann's weights. Their kT is set to two fifths of the phonons' energy, so that a parabolic band's current would be carried at that energy.", "For the coupling and the range of masses, a band is taken as a parabola in each direction, which understates α and the polaron's mass where it flattens further out. Where it doesn't reach the phonons' energy, the parabola is fitted where it comes nearest to that, and is rough. In the coupling, a split-off band counts by its Boltzmann factor at 300 K, or is left out if it's over 0.04 eV away and flat in some direction. A polaron's mass is the conductivity mass times the factor that Feynman's whole solution gives for the ellipsoid that best fits its band."]}, "run_times": {"this_property": ["r²SCAN DFPT Γ-point phonons, permittivity and Born charges with their ground state (28 atoms, 18 k-points, 18-point k-mesh for the density and further k-points of its own for the field's response): 62 s on 16 vCPUs (AMD EPYC).", "r²SCAN single point with band energies, 2 runs (28 atoms, 18 k-points): 18 s (bands at 49 k-points) and 30 s (bands at 190 k-points) on 16 vCPUs (AMD EPYC).", "r²SCAN single point with band energies, 4 runs (28 atoms, 18 k-points): from 11 s (bands at 1 k-point) to 16 s (bands at 3 k-points) on 4 vCPUs (AMD EPYC), summing to 57 s.", "Together these used 33 vCPU-minutes."]}}